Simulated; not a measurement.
{"formula": "LaTa3O9", "space_group": "C2/m", "property": "Seebeck coefficient against doping and temperature", "of": {"carriers": "holes"}, "method": {"name": "Boltzmann equation at a constant relaxation time, on r²SCAN's bands with spin–orbit coupling", "program": "The DFT code and BoltzTraP2 26.3.1", "known_error": "In our only tests with gaps over 1 eV in r²SCAN, on three oxides and TiCoSb, whose gaps reach 2.2 eV, it fell short of all 14 measured coefficients, typically by a third."}, "notes": ["BoltzTraP2 interpolated the bands from 325 k-points that symmetry leaves distinct, and misses further points near the edges by about 1 meV.", "Each mass is that of one parabolic band with as many holes and the same conductivity or Seebeck coefficient.", "The values without an axis are for grains of all orientations side by side. In so low a symmetry the axes are the conductivity's principal ones, which are found anew at each doping and temperature.", "While one sign of carrier conducts, the coefficient depends on how the relaxation time changes with energy, and not on its length. The second set of values has scattering in proportion to the density of states, which in doped crystals missed measurements by more, nearly always falling short, and sometimes had the wrong sign.", "Doping only moves the Fermi level in the static crystal's bands, which is crude at 10²¹ per cm³. Phonon drag and polarons are left out, and whether the crystal can be so doped or so heated isn't calculated.", "The remaining notes are on the crystal's structure and ground state.", "The gap in r²SCAN is typically 20 to 30% too narrow, by our tests."], "caution": "Some of these results are doubtful; see the notes after them.", "structure": {"cell": {"a": 16.651, "b": 5.541, "c": 9.689, "beta": 125.02}, "sites": [["La", "4i", 0.1681, 0, 0.0008], ["Ta", "4i", 0.0846, 0, 0.2518], ["Ta", "4i", 0.2473, 0, 0.734], ["Ta", "4i", 0.424, 0, 0.26], ["O", "2a", 0, 0, 0], ["O", "2d", 0, 0.5, 0.5], ["O", "4i", 0.1656, 0, 0.4963], ["O", "4i", 0.3248, 0, 0.0004], ["O", "8j", 0.0091, 0.2406, 0.7673], ["O", "8j", 0.165, 0.2412, 0.233], ["O", "8j", 0.1734, 0.2495, 0.7703]], "relaxed_in": "r²SCAN", "starting_structure": "a calculated one from the Materials Project"}, "values": {"net_doping_per_cm3": [1e+18, 1e+19, 1e+20, 1e+21], "seebeck_coefficient_microvolt_per_K": {"300 K": [712, 514, 317, 120], "600 K": [768, 569, 371, 173], "900 K": [807, 608, 410, 214]}, "seebeck_coefficient_with_scattering_by_density_of_states_microvolt_per_K": {"300 K": [633, 436, 251, 103], "600 K": [735, 537, 340, 151], "900 K": [782, 583, 386, 192]}, "seebeck_coefficient_by_axis_microvolt_per_K": {"best conducting": {"300 K": [708, 510, 313, 115], "600 K": [755, 557, 358, 159], "900 K": [793, 595, 398, 215]}, "second": {"300 K": [702, 504, 308, 131], "600 K": [781, 583, 384, 185], "900 K": [810, 611, 412, 198]}, "third": {"300 K": [728, 529, 331, 116], "600 K": [770, 572, 374, 180], "900 K": [820, 622, 424, 231]}}, "conductivity_over_relaxation_time_1e18_per_ohm_m_s": {"300 K": [0.01, 0.1, 1.0, 9.3], "600 K": [0.0081, 0.081, 0.8, 7.3], "900 K": [0.0066, 0.066, 0.66, 6.1]}, "conductivity_over_relaxation_time_by_axis_1e18_per_ohm_m_s": {"best conducting": {"300 K": [0.013, 0.13, 1.3, 12], "600 K": [0.0096, 0.096, 0.95, 8.5], "900 K": [0.0074, 0.074, 0.73, 6.8]}, "second": {"300 K": [0.0091, 0.091, 0.89, 8.6], "600 K": [0.0077, 0.077, 0.77, 7.2], "900 K": [0.0067, 0.067, 0.66, 6.2]}, "third": {"300 K": [0.0089, 0.089, 0.89, 7.7], "600 K": [0.0069, 0.069, 0.68, 6.2], "900 K": [0.0058, 0.058, 0.58, 5.5]}}, "fermi_level_below_the_valence_band_top_eV": {"300 K": [-0.14, -0.08, -0.02, 0.06], "600 K": [-0.35, -0.23, -0.11, 0.02], "900 K": [-0.57, -0.39, -0.21, -0.02]}, "conductivity_mass_in_electron_masses": {"300 K": [2.7, 2.7, 2.7, 3.0], "600 K": [3.5, 3.5, 3.5, 3.9], "900 K": [4.2, 4.2, 4.3, 4.6]}, "seebeck_mass_in_electron_masses": {"300 K": [5.4, 5.4, 5.4, 4.5], "600 K": [4.2, 4.2, 4.1, 3.8], "900 K": [3.8, 3.8, 3.8, 3.6]}, "highest_power_factor_over_relaxation_time_1e10_W_per_m_K2_s": {"300 K": 16, "600 K": 22, "900 K": 28}, "doping_at_that_power_factor_per_cm3": {"300 K": 5e+20, "600 K": 9e+20, "900 K": 1e+21}, "seebeck_coefficient_at_that_power_factor_microvolt_per_K": {"300 K": 180, "600 K": 186, "900 K": 214}, "gap_of_these_bands_eV": 2.81}, "ground_state": {"method": "r²SCAN", "program": "dft", "energy_above_hull_meV_per_atom": 16, "magnetic_order": "none"}, "notes_on_the_results": {"notes": ["The bands have a gap of 2.81 eV, against a gap of 2.86 eV without spin–orbit coupling. r²SCAN puts empty f bands too low and filled ones too high, so these results would be unreliable if the narrow f bands of La lay near a band edge, which this calculation doesn't tell.", "Within 0.3 eV of their top, the valence bands have maxima at the zone-boundary point k = (1, 0, 0) (one valley), at the zone-boundary point k = (1, 0, 0) (one valley, 0.11 eV lower), at a point near k = (0, 0.31, 0.5) (2 valleys, 0.16 eV lower) and at the zone-boundary point k = (1, 0, 0) (one valley, shared by 2 bands, 0.17 eV lower). Here k is in the reciprocal axes of the conventional cell. Valleys with a barrier of under 15 meV between them count as one.", "The highest power factor is sought among the dopings of 10¹⁷ to 10²¹ per cm³ that give the coefficient the carriers' own sign, and leave the Fermi level within 0.5 eV of the gap. At 900 K it is still rising at one of those limits.", "The remaining notes are on the crystal's structure and ground state.", "The crystal lies 16 meV per atom above another structure of this formula, one built by analogy with a form of PrTa₃O₉, in space group P2_1/m.", "Another structure of this formula, a measured one (COD 1540895) in space group Pnma, lies 12 meV per atom below the crystal."]}, "run_times": {"this_property": ["r²SCAN+SOC single point with band energies, 4 runs (26 atoms, 36 k-points): from 39 s (bands at 36 k-points) to 81 s (bands at 131 k-points) on 16 vCPUs (AMD EPYC), summing to 4.4 min.", "BoltzTraP2, band interpolation and Boltzmann transport (26 atoms, 19 bands, 325 irreducible k-points): 5 s on 4 vCPUs (Intel Xeon).", "BoltzTraP2, band interpolation and search for valleys (26 atoms, 19 bands, 325 irreducible k-points): 3 s on 4 vCPUs (Intel Xeon).", "Together these used 71 vCPU-minutes."]}}